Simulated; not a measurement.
{"formula": "RuAl2", "space_group": "Fddd", "property": "vacancy", "of": {"defect": "Ru vacancy", "charge": 0}, "method": {"name": "r²SCAN supercell, relaxed in a fixed cell", "program": "dft", "known_error": "In 25 pure metals the vacancy's energy was 0.3 eV from the measured one on average and up to 1.1 eV off, and five vacancies other than O's in compounds with a gap were 0.2 to 1.1 eV too low; no alloy or metallic compound was checked, and of magnetic compounds only two oxides, whose O vacancies were 0.3 and 0.9 eV too high."}, "notes": ["It is in a supercell of 96 atoms that repeats every 11.9 Å.", "In the compound the chemical potential of Ru is at most its element's, and wherever it is lower, the vacancy costs less by as much.", "Only the neutral defect was calculated, though in a crystal with a gap a charged one may cost less.", "The remaining notes are on the crystal's structure and ground state.", "In an intermetallic compound, boride, carbide or silicide of a transition metal, the gap in r²SCAN can be too wide as well as too narrow."], "structure": {"origin_choice": 2, "cell": {"a": 4.706, "b": 7.979, "c": 8.783}, "sites": [["Ru", "8a", 0.125, 0.125, 0.125], ["Al", "16f", 0.125, 0.454, 0.125]], "relaxed_in": "r²SCAN", "starting_structure": "a calculated one from the Materials Project"}, "values": {"formation_energy_with_its_atom_put_in_its_element_eV": 4.06, "element_as": "hcp Ru (space group P6_3/mmc)", "change_of_net_moment_muB": 0.0}, "ground_state": {"method": "r²SCAN", "program": "dft", "energy_above_hull_meV_per_atom": 0, "magnetic_order": "none"}, "notes_on_the_results": {"notes": ["With no atom moved, it would take 4.22 eV in a run without spin, and perhaps less with spin.", "Relaxing moves the nearest atoms: 10 Al by between 0.08 Å inwards and 0.08 Å outwards.", "The crystal's gap in r²SCAN is 0.17 eV, and the vacancy leaves no level deep in it, and no free electrons or holes. Its filled levels lie in the valence band or near it, so any electrons that it frees have gone there.", "A learned potential (PET-OMat) gave DFT its first guess, and found no other low minimum by pushing the atoms around this vacancy."]}, "run_times": {"this_property": ["The learned potential PET-OMat, relaxations of a supercell with a vacancy (95 atoms, 1 defect position): 29 s on 16 vCPUs (Intel Xeon).", "r²SCAN relaxation in a fixed cell, 2 runs (2×2×2 k-mesh): 73 s (96 atoms, 4 steps) and 1.9 min (95 atoms, 3 steps) on 16 vCPUs (AMD EPYC).", "r²SCAN single point, 4 runs (95 atoms): from 22 s (2×2×2 k-mesh) to 4.3 min (2×2×2 k-mesh, spin-polarised) on 16 vCPUs (AMD EPYC), summing to 9.1 min.", "r²SCAN single point (6 atoms, 128 k-points): 3 s on 4 vCPUs (Intel Xeon).", "Together these used 3.4 vCPU-hours.", "Its runs, timed or not, include those on the perfect crystal, but not any shared ones behind its element's energy."]}}